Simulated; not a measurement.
{"formula": "Mg3Ni8In", "space_group": "R3m", "property": "orbital make-up of the electronic states", "method": {"name": "r²SCAN, with Löwdin's projections of the states", "program": "our DFT code", "known_error": "In our tests on 61 crystals, our DFT code and VASP agreed within 0.05 eV on a centre and 1 point on a share nine times in ten, but another choice of orbitals often changes a share by 10 to 60% of itself, and typically moves a centre by 0.1 eV, or by 0.3 for an early metal's d and 0.7 for a metal's p."}, "notes": ["Our DFT code projects the states on free atoms' orbitals, made orthogonal by Löwdin's method, and our own script averages over energy, so counts and shares are approximate.", "A shell's centre is the mean energy of the middle 80% of its filled states, over all its element's atoms, and its marks are the means around their 10% and 90% points. Its count includes its share of the bonds, so a formally empty shell has one too.", "Energies are from the Fermi level, and states are counted down to −12 eV, or −17 for In 5s and In 5p. A shell may have gaps between its marks, so its centre is a mean and needn't be a level. Weight in a distant band can pull a mark far out, and the centre too.", "Densities of states are of both spins, and are converged to about 5%, except beside narrow peaks and in dips. Those at the Fermi level are averaged over about 0.1 eV, so beside a steep edge they take in its tail.", "The rest of the states lies in shells that aren't named, such as most elements' outer s, or in no orbital, as between the atoms. Most metals' empty p shells aren't projected on, so their neighbours' counts and shares take in part of that weight.", "These states are calculated without spin–orbit coupling, which would split In 5p."], "caution": "The crystal's structure or ground state is in some doubt; see the notes after the results.", "structure": {"cell": {"a": 4.791, "c": 23.51}, "sites": [["Mg", "3a", 0, 0, 0], ["Mg", "3a", 0, 0, 0.1243], ["Mg", "3a", 0, 0, 0.4977], ["Ni", "3a", 0, 0, 0.3114], ["Ni", "3a", 0, 0, 0.8112], ["Ni", "9b", 0.1663, 0.8337, 0.8943], ["Ni", "9b", 0.1669, 0.8331, 0.3949], ["In", "3a", 0, 0, 0.6232]], "relaxed_in": "r²SCAN", "starting_structure": "a calculated one from the Alexandria database"}, "values": {"filled_shells": {"Ni 3d": {"electrons_per_atom": 8.9, "centre_eV": -1.9, "lower_mark_eV": -3.5, "upper_mark_eV": -0.6}, "In 5s": {"electrons_per_atom": 1.4, "centre_eV": -6.75, "lower_mark_eV": -8.9, "upper_mark_eV": -2.0}, "In 5p": {"electrons_per_atom": 2.7, "centre_eV": -4.09, "lower_mark_eV": -6.5, "upper_mark_eV": -1.7}}, "states_at_the_fermi_level_per_eV_per_atom": 0.87, "mean_states_per_eV_per_atom_in_ranges_from_the_fermi_level": {"−1.5 to 0 eV": 1.74, "−0.3 to 0 eV": 0.97, "0 to 0.3 eV": 0.74, "0 to 1.5 eV": 0.52}, "shares_at_the_fermi_level_percent": {"Ni 3d": 79, "In 5p": 3, "In 5s": 2, "the rest": 16}, "states_at_the_fermi_level_per_eV_per_atom_of_its_element": {"Ni 3d": 1.03, "In 5s": 0.25, "In 5p": 0.31}}, "ground_state": {"method": "r²SCAN", "program": "our DFT code", "energy_above_hull_meV_per_atom": 20, "magnetic_order": "ferromagnetic", "kind_of_order_is_decided_in_this_method": false}, "notes_on_the_results": {"notes": ["Within 1.5 eV of the Fermi level the density of states, per eV and atom and averaged over about 0.1 eV, is highest (2.72) at −1.10 eV. Within 1.5 eV of the Fermi level it is lowest (0.38) at the upper end of that range.", "The remaining notes are on the crystal's structure and ground state.", "The magnetic order is undecided, since the lowest states are too close to rank with confidence. DFT often gives a metal weak moments that the real one lacks, so this one's may not be real."]}, "run_times": {"this_property": ["Our DFT code, r²SCAN single point with density of states (12 atoms, 9×9×9 k-mesh, 16×16×16 k-mesh for the density of states, spin-polarised): 3.1 min on 16 vCPUs (AMD EPYC)."]}}